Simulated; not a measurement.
{"formula": "Zr5Al11", "space_group": "P4mm", "property": "electric field gradients and quadrupole couplings", "method": {"name": "r²SCAN", "program": "dft", "known_error": "In our tests on 74 crystals, 83 quadrupole couplings of various elements lay typically 10% from the measured ones, and within 25% four times in five, though small ones can be far off."}, "notes": ["The gradients are for atoms at rest. Vzz is the tensor's principal value of largest size. A coupling is the size of eQVzz/h, for the isotope's tabulated quadrupole moment Q (Stone, IAEA, INDC(NDS)-0833, 2021). A site's number counts its element's sites in the structure's order."], "values": {"sites": {"Zr1": {"Vzz_1e21_V_per_m2": -2.98, "asymmetry": 0.0, "isotope": "91Zr", "quadrupole_coupling_size_MHz": 12.7, "highest_NQR_line_MHz": 3.81}, "Zr2": {"Vzz_1e21_V_per_m2": -0.59, "asymmetry": 0.0, "isotope": "91Zr", "quadrupole_coupling_size_MHz": 2.51, "highest_NQR_line_MHz": 0.754}, "Zr3": {"Vzz_1e21_V_per_m2": 0.85, "asymmetry": 0.0, "isotope": "91Zr", "quadrupole_coupling_size_MHz": 3.64, "highest_NQR_line_MHz": 1.09}, "Zr4": {"Vzz_1e21_V_per_m2": 1.11, "asymmetry": 0.0, "isotope": "91Zr", "quadrupole_coupling_size_MHz": 4.72, "highest_NQR_line_MHz": 1.42}, "Zr5": {"Vzz_1e21_V_per_m2": -3.71, "asymmetry": 0.0, "isotope": "91Zr", "quadrupole_coupling_size_MHz": 15.8, "highest_NQR_line_MHz": 4.73}, "Al1": {"Vzz_1e21_V_per_m2": 3.2, "asymmetry": 0.0, "Vzz_axis": "along c", "isotope": "27Al", "quadrupole_coupling_size_MHz": 11.4, "highest_NQR_line_MHz": 3.41}, "Al2": {"Vzz_1e21_V_per_m2": 2.48, "asymmetry": 0.0, "Vzz_axis": "along c", "isotope": "27Al", "quadrupole_coupling_size_MHz": 8.81, "highest_NQR_line_MHz": 2.64}, "Al3": {"Vzz_1e21_V_per_m2": 3.03, "asymmetry": 0.0, "Vzz_axis": "along c", "isotope": "27Al", "quadrupole_coupling_size_MHz": 10.7, "highest_NQR_line_MHz": 3.22}, "Al4": {"Vzz_1e21_V_per_m2": 2.62, "asymmetry": 0.01, "Vzz_axis": "at right angles to c", "isotope": "27Al", "quadrupole_coupling_size_MHz": 9.3, "highest_NQR_line_MHz": 2.79}, "Al5": {"Vzz_1e21_V_per_m2": 1.89, "asymmetry": 0.55, "Vzz_axis": "at right angles to c", "isotope": "27Al", "quadrupole_coupling_size_MHz": 6.69, "highest_NQR_line_MHz": 1.91}, "Al6": {"Vzz_1e21_V_per_m2": 2.19, "asymmetry": 0.58, "Vzz_axis": "at right angles to c", "isotope": "27Al", "quadrupole_coupling_size_MHz": 7.77, "highest_NQR_line_MHz": 2.2}, "Al7": {"Vzz_1e21_V_per_m2": -1.11, "asymmetry": 0.15, "Vzz_axis": "along c", "isotope": "27Al", "quadrupole_coupling_size_MHz": 3.95, "highest_NQR_line_MHz": 1.18}}}, "structure": {"cell": {"a": 4.07, "c": 17.134}, "sites": [["Zr", "1a", 0, 0, 0], ["Zr", "1a", 0, 0, 0.2371], ["Zr", "1a", 0, 0, 0.4791], ["Zr", "1b", 0.5, 0.5, 0.4977], ["Zr", "1b", 0.5, 0.5, 0.7379], ["Al", "1a", 0, 0, 0.7424], ["Al", "1b", 0.5, 0.5, 0.2393], ["Al", "1b", 0.5, 0.5, 0.9902], ["Al", "2c", 0.5, 0, 0.1167], ["Al", "2c", 0.5, 0, 0.3613], ["Al", "2c", 0.5, 0, 0.6169], ["Al", "2c", 0.5, 0, 0.8679]], "relaxed_in": "r²SCAN", "starting_structure": "a guess, made by putting other elements into another crystal's structure, and relaxing or resizing it with learned potentials"}, "ground_state": {"method": "r²SCAN", "program": "dft", "energy_above_hull_meV_per_atom": 81, "magnetic_order": "none"}, "notes_on_the_results": {"notes": ["By Löwdin's projections, Al1's p orbital along the axis of Vzz holds 0.56 electrons, and the two across it 0.75 each on average; Al3's p orbital along the axis of Vzz holds 0.58 electrons, and the two across it 0.75 each on average; Al4's p orbital along the axis of Vzz holds 0.63 electrons, and the two across it 0.78 each on average. These counts move charge from anions to cations, so they compare only between sites with like neighbours, and to about 0.03 electron. In our tests an imbalance of under 0.2 electron followed the gradient poorly.", "At Zr1, Zr2, Zr3, Zr4 and Zr5, a coarser mesh of k-points may change the gradient by up to a quarter, or by 0.04 × 10²¹ V/m² where it is small."]}, "run_times": {"this_property": ["r²SCAN single point with electric field gradients (16 atoms, 676 k-points): 11 s on 16 vCPUs (AMD EPYC).", "r²SCAN single point with electric field gradients (16 atoms, 288 k-points): 20 s on 4 vCPUs (AMD EPYC).", "r²SCAN single point (16 atoms, 288 k-points): 26 s on 4 vCPUs (AMD EPYC).", "Together these used 6.0 vCPU-minutes."]}}